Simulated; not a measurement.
{"formula": "MgSnP2", "space_group": "I-42d", "property": "Seebeck coefficient against doping and temperature", "of": {"carriers": "holes"}, "method": {"name": "Boltzmann equation at a constant relaxation time, on r²SCAN's bands with spin–orbit coupling", "program": "The DFT code and BoltzTraP2 26.3.1"}, "notes": ["BoltzTraP2 interpolated the bands from 212 k-points that symmetry leaves distinct, and misses further points near the edges by about 2 meV.", "Each mass is that of one parabolic band with as many holes and the same conductivity or Seebeck coefficient.", "The values without an axis are for grains of all orientations side by side.", "While one sign of carrier conducts, the coefficient depends on how the relaxation time changes with energy, and not on its length. The second set of values has scattering in proportion to the density of states, which in doped crystals missed measurements by more, nearly always falling short, and sometimes had the wrong sign.", "Doping only moves the Fermi level in the static crystal's bands, which is crude at 10²¹ per cm³. Phonon drag and polarons are left out, and whether the crystal can be so doped or so heated isn't calculated.", "The remaining notes are on the crystal's structure and ground state.", "The gap in r²SCAN is typically 20 to 30% too narrow, by our tests."], "caution": "Some of these results are doubtful; see the notes after them.", "structure": {"cell": {"a": 5.901, "c": 11.496}, "sites": [["Mg", "4a", 0, 0, 0], ["Sn", "4b", 0, 0, 0.5], ["P", "8d", 0.2537, 0.25, 0.125]], "relaxed_in": "r²SCAN", "starting_structure": "a calculated one from the Materials Project"}, "values": {"net_doping_per_cm3": [1e+18, 1e+19, 1e+20, 1e+21], "seebeck_coefficient_microvolt_per_K": {"300 K": [515, 327, 174, 67], "600 K": [661, 464, 276, 119], "900 K": [727, 529, 334, 156]}, "seebeck_coefficient_with_scattering_by_density_of_states_microvolt_per_K": {"300 K": [369, 186, 74, 37], "600 K": [530, 335, 167, 65], "900 K": [619, 422, 235, 91]}, "seebeck_coefficient_by_axis_microvolt_per_K": {"a": {"300 K": [527, 336, 175, 67], "600 K": [663, 466, 277, 118], "900 K": [727, 529, 334, 154]}, "c": {"300 K": [496, 311, 174, 66], "600 K": [658, 461, 275, 120], "900 K": [727, 529, 335, 158]}}, "conductivity_over_relaxation_time_1e18_per_ohm_m_s": {"300 K": [0.044, 0.43, 3.9, 35], "600 K": [0.037, 0.37, 3.6, 33], "900 K": [0.034, 0.34, 3.3, 31]}, "conductivity_over_relaxation_time_by_axis_1e18_per_ohm_m_s": {"a": {"300 K": [0.041, 0.4, 3.8, 34], "600 K": [0.036, 0.36, 3.6, 33], "900 K": [0.033, 0.33, 3.3, 30]}, "c": {"300 K": [0.05, 0.48, 4.1, 36], "600 K": [0.04, 0.39, 3.8, 35], "900 K": [0.036, 0.35, 3.5, 32]}}, "undoped_seebeck_coefficient_microvolt_per_K": {"900 K": -336}, "undoped_seebeck_coefficient_with_scattering_by_density_of_states_microvolt_per_K": {"900 K": -910}, "undoped_seebeck_coefficient_by_axis_microvolt_per_K": {"a": {"900 K": -366}, "c": {"900 K": -274}}, "undoped_conductivity_over_relaxation_time_1e18_per_ohm_m_s": {"900 K": 0.00011}, "undoped_conductivity_over_relaxation_time_by_axis_1e18_per_ohm_m_s": {"a": {"900 K": 0.00011}, "c": {"900 K": 0.00011}}, "undoped_carriers_of_each_sign_per_cm3": {"900 K": 1200000000000000.0}, "fermi_level_below_the_valence_band_top_eV": {"300 K": [-0.07, -0.01, 0.07, 0.21], "600 K": [-0.23, -0.11, 0.02, 0.2], "900 K": [-0.42, -0.24, -0.06, 0.17]}, "conductivity_mass_in_electron_masses": {"300 K": [0.64, 0.66, 0.72, 0.81], "600 K": [0.75, 0.75, 0.77, 0.84], "900 K": [0.83, 0.83, 0.84, 0.92]}, "seebeck_mass_in_electron_masses": {"300 K": [1.2, 1.3, 1.7, 2.3], "600 K": [1.8, 1.9, 2.0, 2.2], "900 K": [2.0, 2.0, 2.1, 2.1]}, "highest_power_factor_over_relaxation_time_1e10_W_per_m_K2_s": {"300 K": 17, "600 K": 47, "900 K": 74}, "doping_at_that_power_factor_per_cm3": {"300 K": 6e+20, "600 K": 8e+20, "900 K": 1e+21}, "seebeck_coefficient_at_that_power_factor_microvolt_per_K": {"300 K": 89, "600 K": 130, "900 K": 156}, "with_a_coefficient_of_at_least_100_microvolt_per_K": {"highest_power_factor_over_relaxation_time_1e10_W_per_m_K2_s": {"300 K": 16}, "doping_at_that_power_factor_per_cm3": {"300 K": 4e+20}, "seebeck_coefficient_at_that_power_factor_microvolt_per_K": {"300 K": 101}}, "gap_of_these_bands_eV": 1.76}, "ground_state": {"method": "r²SCAN", "program": "dft", "energy_above_hull_meV_per_atom": 0, "magnetic_order": "none"}, "notes_on_the_results": {"notes": ["The bands have a gap of 1.76 eV, against a gap of 1.76 eV without spin–orbit coupling.", "Within 0.3 eV of their top, the valence bands have maxima at Γ (one valley), at Γ (one valley, 0.08 eV lower) and at Γ (one valley, 0.13 eV lower).", "The undoped values hang on the gap, and the coefficient above all on the assumption that electrons and holes have the same relaxation time. At 900 K they hold only for a perfect crystal, since a real one's defects can outnumber so few carriers. At 900 K the coefficient can be tens of μV/K off, since the sums count no state over 18 kT from the Fermi level. At 300 and 600 K the gap is too wide for the sums to give them.", "The highest power factor is sought among the dopings of 10¹⁷ to 10²¹ per cm³ that give the coefficient the carriers' own sign, and leave the Fermi level within 0.5 eV of the gap. At 900 K it is still rising at one of those limits. At 300 K its coefficient is under 100 μV/K in size, so the carriers' own conduction of heat would leave a poor thermoelectric."], "on_the_method": {"known_error": "In our only tests with gaps over 1 eV in r²SCAN, on three oxides and TiCoSb, whose gaps reach 2.2 eV, it fell short of all 14 measured coefficients, typically by a third."}}, "run_times": {"this_property": ["r²SCAN+SOC single point with band energies, 3 runs (8 atoms, 75 k-points): from 8 s (bands at 27 k-points) to 27 s (bands at 110 k-points) on 16 vCPUs (AMD EPYC), summing to 59 s.", "r²SCAN+SOC single point with band energies (8 atoms, 75 k-points, bands at 3 k-points): 14 s on 4 vCPUs (AMD EPYC).", "BoltzTraP2, band interpolation and Boltzmann transport (8 atoms, 20 bands, 212 irreducible k-points): 12 s on 4 vCPUs (AMD EPYC).", "BoltzTraP2, band interpolation and search for valleys (8 atoms, 20 bands, 212 irreducible k-points): 13 s on 4 vCPUs (AMD EPYC).", "Together these used 18 vCPU-minutes."]}}